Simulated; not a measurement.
{"formula": "Sr2ZrTiO6", "space_group": "I4/m", "property": "surface energy and band edges", "of": {"face": "(0 0 1)", "terminations": ["Sr2O2, with ZrTiO4 at 2.03 Å beneath it as cut", "ZrTiO4, with Sr2O2 at 2.03 Å beneath it as cut"]}, "method": {"name": "r²SCAN on a slab, with HSE06 for the band edges that are marked so", "program": "dft", "known_error": "In our tests on ten faces, ionisation energies were on average 0.4 eV off in HSE06 and 0.8 in r²SCAN, and up to 1.1 and 1.7 too low (MgO), and seven faces' affinities 0.3 and 0.4 eV off on average, and up to 0.9 and 1.2; the surface energy is untested."}, "notes": ["The band edges are the crystal's own, and leave out the face's states in the gap, which either side may hold.", "The cut breaks 25.1 Sr–O (2.62 to 3.09 Å), 3.1 Ti–O (1.97 Å) and 3.1 Zr–O (2.08 Å) bonds per nm², for the two new faces together.", "The slab's two sides differ, so its energy and stress are their means, and any pair of numbers is in the order of the terminations.", "The slab is bare and stoichiometric. A learned potential (PET-OMat) chose its cut and starting positions, from which r²SCAN relaxed it, with its middle held. A reconstruction may have been missed.", "The remaining notes are on the crystal's structure and ground state.", "In a wide-gap oxide of Ti, V, Nb, Ta, Mo or W, the gap in r²SCAN is typically 0 to 15% below the measured edge of absorption, by our tests."], "values": {"mean_surface_energy_J_per_m2": 1.22, "ionisation_energy_eV": [4.03, 5.98], "electron_affinity_eV": [0.92, 2.87], "ionisation_energy_hse06_eV": [4.69, 6.58], "electron_affinity_hse06_eV": [0.49, 2.38], "filled_surface_states_above_valence_top_eV": 0.99, "mean_tensile_surface_stress_averaged_over_directions_N_per_m": 1.3, "outer_atoms_move_out_from_slab_middle_A": [{"O": 0.0, "Sr": -0.17}, {"Zr": -0.06, "Ti": -0.18, "O": -0.07}]}, "structure": {"cell": {"a": 5.642, "c": 8.105}, "sites": [["Sr", "4d", 0, 0.5, 0.25], ["Zr", "2a", 0, 0, 0], ["Ti", "2b", 0, 0, 0.5], ["O", "4e", 0, 0, 0.2571], ["O", "8h", 0.2148, 0.3005, 0]], "relaxed_in": "r²SCAN", "starting_structure": "a calculated one from the Materials Project", "slab": {"atoms": 50, "thickness_A": 20.3, "surface_cell": {"a": 5.64, "b": 5.64, "gamma": 90.0}}}, "ground_state": {"method": "r²SCAN", "program": "dft", "energy_above_hull_meV_per_atom": 14, "magnetic_order": "none"}, "run_times": {"this_property": ["The learned potential PET-OMat, first guess at the structure, which DFT may not use (10 atoms): 9 s on 4 vCPUs (AMD EPYC).", "The learned potential PET-OMat, screening and relaxations of candidate slabs, 3 runs (at most 128 atoms): from 80 s (1 face) to 9.5 min (12 faces) on 16 vCPUs (AMD EPYC), summing to 13 min.", "r²SCAN relaxation in a fixed cell, 6 runs (cell with vacuum): from 14 s (30 atoms, 9 k-points, 5 steps) to 28 s (60 atoms, 6 k-points, 8 steps) on 16 vCPUs (AMD EPYC), summing to 2.1 min.", "r²SCAN single point, 6 runs (cell with vacuum): from 15 s (40 atoms, 12 k-points) to 26 s (60 atoms, 12 k-points) on 16 vCPUs (AMD EPYC), summing to 2.1 min.", "r²SCAN single point, 8 runs: from 8 s (10 atoms, 108 k-points) to 41 s (30 atoms, 16 k-points, cell with vacuum) on 4 vCPUs (AMD EPYC), summing to 3.0 min.", "r²SCAN single point with band energies, 3 runs (cell with vacuum): from 36 s (50 atoms, 16 k-points, bands at 20 k-points) to 88 s (60 atoms, 12 k-points, bands at 22 k-points) on 16 vCPUs (AMD EPYC), summing to 2.8 min.", "r²SCAN single point with band energies (10 atoms, 4×4×4 k-mesh, bands at 1 k-point): 7 s on 4 vCPUs (AMD EPYC).", "HSE06 single point with band energies (10 atoms, 4×4×4 k-mesh, bands at 4 k-points): 14 s on 16 vCPUs (AMD EPYC).", "HSE06 single point, 3 runs (cell with vacuum): from 28 s (30 atoms, 9 k-points) to 64 s (40 atoms, 6 k-points) on 16 vCPUs (AMD EPYC), summing to 2.2 min.", "Together these used 6.1 vCPU-hours.", "These runs were for 3 cuts of its faces together."]}}